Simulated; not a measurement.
{"formula": "Y4In3Al", "space_group": "P4/mmm", "property": "relaxed structure and formation energy", "method": {"name": "r²SCAN", "program": "dft", "known_error": "On alloys and other crystals with few anions or none in our tests, it missed measured formation enthalpies by 0.05 eV per atom and volumes by 1.5% on average. Its competing phases and elements may have used any of our builds. Put on one zero, their energies agreed within 0.13 meV per atom in nine of ten, but about one magnetic run in fifty ended in another state."}, "notes": ["DFT took every step of the relaxation. No distortion of lower symmetry was looked for, except any that an order of spins or orbitals brings, so the crystal may be unstable against one.", "The hull is built from a list of measured and predicted phases of these elements, in the same method. Most of those were relaxed by a learned potential and then loosely by DFT, which in a few left the potential's cell as it was.", "In our tests the cohesive energies of 22 transition metals missed by 0.4 eV per atom on average, and a compound carries its elements' errors in proportion.", "The states at the Fermi level are averaged over about 0.1 eV.", "A label such as Y1 counts that element's sites, in the structure's order.", "The formation energy is relative to hcp Y (ferromagnetic in r²SCAN, unlike the real metal; the moments lower that metal by about 40 meV per Y atom), tetragonal In and fcc Al.", "Our list of phases has no other structure of this formula, so none was compared."], "caution": "Some of these results are doubtful; see the notes after them.", "values": {"formation_energy_eV_per_atom": -0.558, "energy_above_hull_meV_per_atom": 47, "cohesive_energy_eV_per_atom": 3.97, "band_gap_eV": 0.0, "states_at_fermi_level_per_eV_per_atom": 0.42, "unenhanced_sommerfeld_coefficient_mJ_per_K2_per_mol_of_atoms": 1.0, "density_g_per_cm3": 5.87, "volume_Å3_per_atom": 25.7, "magnetic_order": "none", "dimensions_of_bonding": 3, "is_polar": false, "nearest_neighbours_Å": {"Y–Al": 3.15, "Y–In": 3.24}, "neighbours": {"Y1": "8 In (4 at 3.24 and 4 at 3.25 Å) and 4 Y at 3.69 Å", "Y2": "4 Al at 3.15 Å, 4 In at 3.24 Å and 5 Y (1 at 3.53 and 4 at 3.69 Å)", "In1": "8 Y at 3.25 Å and 4 In at 3.69 Å", "In2": "8 Y at 3.24 Å, 1 Al at 3.68 Å and 4 In at 3.69 Å", "Al": "8 Y at 3.15 Å [cube]"}, "shortest_distances_of_other_pairs_Å": {"Al–Al": 3.69}, "lowest_mixture_of_other_formulas": [{"formula": "YIn", "space_group": "Cmcm", "share_of_atoms": 0.5, "formation_energy_eV_per_atom": -0.621, "structure_is_by_analogy": true}, {"formula": "Y3In2", "space_group": "I4/mcm", "share_of_atoms": 0.312, "formation_energy_eV_per_atom": -0.592, "structure_is_by_analogy": true}, {"formula": "YAl2", "space_group": "Fd-3m", "share_of_atoms": 0.188, "formation_energy_eV_per_atom": -0.581, "structure_is_from": "the Materials Project"}], "energy_above_that_mixture_meV_per_atom": 47}, "structure": {"cell": {"a": 3.695, "c": 15.059}, "sites": [["Y", "2g", 0, 0, 0.1287], ["Y", "2g", 0, 0, 0.3829], ["In", "1c", 0.5, 0.5, 0], ["In", "2h", 0.5, 0.5, 0.2558], ["Al", "1d", 0.5, 0.5, 0.5]], "relaxed_in": "r²SCAN", "before_relaxation": {"source": "a calculated one from the Alexandria database", "space_group": "P4/mmm", "cell": {"a": 3.69, "c": 15.241}, "sites": [["Y", "2g", 0, 0, 0.1291], ["Y", "2g", 0, 0, 0.3839], ["In", "1c", 0.5, 0.5, 0], ["In", "2h", 0.5, 0.5, 0.2564], ["Al", "1d", 0.5, 0.5, 0.5]]}}, "notes_on_the_results": {"notes": ["Started from a learned potential's guess instead, DFT relaxes the crystal into another form, which isn't clearly lower.", "The YIn in the mixture lies 17 meV per atom below a measured form, which is in space group Pm-3m (COD 1539397).", "The relaxed crystal is itself among the listed phases, one from Alexandria.", "No lower state came from starting with parallel spins."]}, "run_times": {"relaxation_and_ground_state": ["The learned potential PET-MAD, first guess at the structure, which DFT may not use (8 atoms): 15 s on 4 vCPUs (AMD EPYC).", "r²SCAN single point, 21 runs: from 8 s (8 atoms, 162 k-points, light settings) to 56 s (8 atoms, 392 k-points, spin-polarised) on 4 vCPUs (AMD EPYC), summing to 7.8 min.", "r²SCAN single point, 4 runs (16 atoms, spin-polarised, light settings): from 15 s (100 k-points) to 20 s (98 k-points) on 16 vCPUs (AMD EPYC), summing to 66 s.", "r²SCAN relaxation, 2 runs (8 atoms): 10 s (484 k-points, 4 steps) and 16 s (256 k-points, spin-polarised, 6 steps) on 16 vCPUs (AMD EPYC).", "r²SCAN relaxation, 2 runs (8 atoms): 10 s (72 k-points, 3 steps) and 14 s (196 k-points, 4 steps) on 4 vCPUs (AMD EPYC).", "r²SCAN single point with band energies (8 atoms, 256 k-points, bands at 123 k-points): 7 s on 16 vCPUs (AMD EPYC).", "Together these used 60 vCPU-minutes."]}}